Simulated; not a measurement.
{"property": "hyperfine couplings of a paramagnetic defect, as ESR and ENDOR would see them", "host": "silicon", "formula": "Si", "defect": "In on a site of Si next to In on a site of Si", "symbol": "In_Si–In_Si", "charge": -1, "spin_S": "1/2", "method": "Every coupling is calculated by DFT, and not measured, in the plane-wave PAW program VASP 6.6.1 (a patched build), with the tensors as in Szász, Hornos, Marsman and Gali (Phys. Rev. B 88, 075202). Each is under its method's name: the screened hybrid HSE06; DD-PBE0, an unscreened hybrid with a share of 1/ε∞ = 0.089 of exact exchange (with ε∞ from HSE06 in our DFT code); the meta-GGA r²SCAN; or the GGA PBEsol. With less exact exchange a trapped carrier tends to spread further. The cell has 216 sites, on r²SCAN's lattice from our DFT code, with the Γ point alone, a cutoff of 280 eV and the PAW files In and Si_GW. The starting structure and the spin came from an earlier search over sites, shapes and spins, in r²SCAN and HSE06 in our DFT code. HSE06 relaxed it at that spin, aiming at forces under 0.05 eV/Å. Each method was then made self-consistent at that one structure and spin, from HSE06's orbitals. To show the one k-point's error, which is probably smaller in the hybrids, PBEsol was also run on a 2×2×2 Monkhorst–Pack mesh. It leaves out the frozen core's polarisation at In and Si. No quadrupole coupling is given for In, as the field gradient there depends too much on the PAW file or on spin–orbit coupling. The calculation is scalar-relativistic, with no spin–orbit coupling, and so has no g shift and no orbital term. It has no vibrations either. Nuclear spins, moments and abundances are from EasySpin's table, after Stone (IAEA INDC(NDS)-0658 and 0650).", "lab_check": "For nuclei other than transition-metal guests' own, the method passed its check against 73 measured couplings of 45 centres: HSE06's median error in a coupling's size was 7%, with 65 within 30%. DD-PBE0's was 7%, r²SCAN's 10% and PBEsol's 19%. HSE06's median error in 16 measured quadrupole couplings' sizes was 8%, and 58 of 71 centres had the point group of their source's model. Signs weren't checked, and many of the measured values were read from abstracts or from others' tables. Another 8 measured centres have no finished calculation.", "known_error": "In tests in HSE06 on a few centres, the largest coupling of the atom with the most spin changed by up to 7% in a cell twice as large (5 centres, in SiC, AlN, Si₃N₄ and HfO₂), by up to 3% with a higher cutoff and finer grids (9 centres), and by under 1% when relaxed further (10). In the first two of those tests, weaker couplings changed by up to 11% and 6%. All of those were at the Γ point. For five more centres in smaller cells of InGaZnO₄, In₂O₃ and ZnO, three of them at a mean-value point, the higher cutoff and finer grids changed none by over 4%. In narrower gaps the spin reaches further, and the errors are larger: for Se⁺ in Si, in PBEsol, 512 sites on a mesh changed the nearest Si's coupling by about 20%, and a weaker one by over a factor of two. Each PAW file was tested on a few small radicals or free ions, against all-electron X2C in PySCF in the same functional, with the coupling's operator by our own code. Each isotope below has VASP's error in a for the worst test with s-like spin, and for the worst with pure p or d spin, whose a comes from polarisation alone, where there was such a test. Those errors are percentages of the all-electron HSE06 value, and a positive one lies on the side away from zero. With p or d spin, much of r²SCAN's and PBEsol's difference from HSE06 in a is this error in the core's treatment, so b and the atoms' spins compare the functionals more fairly. The field gradients weren't tested in that way. Quadrupole couplings of B, Zn, Ga, Ge and In may be somewhat off. Searching 61 defects again, with three times the random moves, found a lower state at 7 of their 183 stable charges (4%).", "definitions": "Couplings are for H = S·A·I, with the state's whole spin S, and include the sign of the isotope's magnetic moment. The isotropic part a is the contact term. The axial part b is half of the dipolar principal value of largest size, so an axial tensor has a + 2b along its axis and a − b across it. At g = 2, 28.0 MHz splits a line by 1 mT. Vzz is the electric field gradient's principal value of largest size, and η is |Vxx − Vyy|/|Vzz|. In the methods other than HSE06, b and Vzz are from the principal values whose axes lie nearest to HSE06's. An atom's spin is the net spin, in electrons, of all the space that is nearer to it than to any other atom, so a vacancy's is shared among its neighbours. The parts by angular momentum are those within its PAW sphere, which misses much of a diffuse orbital and can take in some of a neighbour's. Places are in Å from the defect's middle. They and the axes are in the Cartesian frame of the primitive cell below. A small v is a vacancy.", "structure_in_HSE06": {"in_words": "One In lies on a 4-fold site of Si, with 3 Si at 2.51 Å and 1 In at 2.78 Å. One In lies on a 4-fold site of Si, with 3 Si at 2.51 Å and 1 In at 2.78 Å. Those two atoms are 2.78 Å apart.", "atoms_as_element_x_y_z_spin": ["In -0.80 0.80 0.80 0.26", "In 0.80 -0.80 -0.80 0.26", "Si -2.15 -0.83 2.15 0.03", "Si 2.15 0.83 -2.15 0.03", "Si -0.83 -2.15 -2.15 0.03", "Si 0.83 2.15 2.15 0.03", "Si 2.15 -2.15 0.83 0.03", "Si -2.15 2.15 -0.83 0.03"]}, "spin_on_all_atoms_by_element": {"HSE06": {"In": 0.52, "Si": 0.48}, "DD-PBE0": {"In": 0.47, "Si": 0.53}, "r²SCAN": {"In": 0.48, "Si": 0.52}, "PBEsol": {"In": 0.4, "Si": 0.6}, "PBEsol on the mesh": {"In": 0.41, "Si": 0.59}}, "isotopes": {"¹¹⁵In": {"I": "9/2", "γ/2π_MHz/T": 9.386, "Q_barn": 0.77, "natural_abundance_percent": 95.71, "tests_on_radicals": {"with s-like spin": {"all_electron_a_in_HSE06_MHz": 3007, "VASP's_error_percent": {"HSE06": -1, "r²SCAN": 1, "PBEsol": 4}}, "with pure p spin": {"all_electron_a_in_HSE06_MHz": -489, "VASP's_error_percent": {"HSE06": 8, "r²SCAN": 53, "PBEsol": 2}}, "VASP's_error_in_b_in_HSE06_percent": 2}}, "²⁹Si": {"I": "1/2", "γ/2π_MHz/T": -8.465, "natural_abundance_percent": 4.6832, "tests_on_radicals": {"with s-like spin": {"all_electron_a_in_HSE06_MHz": -416, "VASP's_error_percent": {"HSE06": 1, "r²SCAN": -5, "PBEsol": 2}}, "with pure p spin": {"all_electron_a_in_HSE06_MHz": -145, "VASP's_error_percent": {"HSE06": 3, "r²SCAN": -15, "PBEsol": 8}}, "VASP's_error_in_b_in_HSE06_percent": -1}}}, "about_the_shells": "No symmetry was imposed on the runs. The approximate point group has those of the crystal's operations that keep the nearby atoms within 0.07 Å (0.2 Å in a flexible network, if its bonds match), and the main spins and their couplings within 15%, in HSE06 or on a mesh if one was run. Spins and tensors are averaged over it, since the supercell and its k-point often have less symmetry than the defect. Where they split like nuclei by more than that, the group found is too low. A shell is the nuclei of one element that lie about as far from the defect's middle and whose principal values match within about 5% of the largest, by symmetry or by chance. Its values are their mean, and its place, neighbours and axis are those of one of them. Only the defect's own atoms, those with the most spin and the most strongly coupled are given, and none that lies nearly as close to the defect's image in the next cell. The values are for one frozen structure, whose spin can be gathered on fewer atoms than ESR finds. A real centre that hops or tunnels between like distortions shows their average, and one on another of the host's sites may differ.", "approximate_point_group": "D3d", "shells": [{"nucleus": "¹¹⁵In", "count": 2, "role": "the defect's own and the one with the most spin in HSE06", "place_Å": "-0.80 0.80 0.80", "neighbours": "3 Si at 2.51 Å and 1 In at 2.78 Å", "spin_on_each_atom": {"HSE06": 0.257, "DD-PBE0": 0.236, "r²SCAN": 0.241, "PBEsol": 0.199, "PBEsol on the mesh": 0.207}, "spin_in_its_sphere_in_HSE06": {"s": 0.012, "p": 0.251, "d": 0.013}, "isotropic_a_MHz": {"DD-PBE0": 41.1, "r²SCAN": 16.0}, "axial_b_MHz": {"HSE06": 137, "DD-PBE0": 128, "r²SCAN": 134, "PBEsol": 108, "PBEsol on the mesh": 112}, "principal_values_in_HSE06_MHz": [334, -75.7, -75.7], "axis_of_b_in_HSE06": "0.58 -0.58 -0.58"}, {"nucleus": "²⁹Si", "count": 6, "place_Å": "0.65 -3.43 -3.43", "from_the_nearest_atom_with_the_most_spin_Å": 3.71, "neighbours": "4 Si at 2.34 to 2.37 Å", "spin_on_each_atom": {"HSE06": 0.026, "DD-PBE0": 0.026, "r²SCAN": 0.026, "PBEsol": 0.025, "PBEsol on the mesh": 0.028}, "spin_in_its_sphere_in_HSE06": {"s": 0.002, "p": 0.008, "d": 0.002}, "isotropic_a_MHz": {"PBEsol": -14.3, "PBEsol on the mesh": -21.1}, "axial_b_MHz": {"HSE06": -2.92, "DD-PBE0": -2.94, "r²SCAN": -2.99, "PBEsol": -2.57, "PBEsol on the mesh": -2.8}, "principal_values_in_HSE06_MHz": [-24.4, -15.9, -15.2], "axis_of_b_in_HSE06": "0.61 -0.56 -0.56"}, {"nucleus": "²⁹Si", "count": 6, "place_Å": "4.79 -4.79 0.68", "from_the_nearest_atom_with_the_most_spin_Å": 5.83, "neighbours": "4 Si at 2.34 to 2.36 Å", "spin_on_each_atom": {"HSE06": 0.014, "DD-PBE0": 0.015, "r²SCAN": 0.015, "PBEsol": 0.014, "PBEsol on the mesh": 0.016}, "spin_in_its_sphere_in_HSE06": {"s": 0.001, "p": 0.005, "d": 0.001}, "isotropic_a_MHz": {"HSE06": -12.7, "DD-PBE0": -13.1, "r²SCAN": -14.7, "PBEsol on the mesh": -16.1}, "axial_b_MHz": {"HSE06": -1.76, "DD-PBE0": -1.79, "r²SCAN": -1.81, "PBEsol": -1.67, "PBEsol on the mesh": -1.59}, "principal_values_in_HSE06_MHz": [-16.2, -11.1, -10.8], "axis_of_b_in_HSE06": "0.62 -0.62 0.48"}, {"nucleus": "²⁹Si", "count": 6, "place_Å": "2.15 -2.15 0.83", "from_the_nearest_atom_with_the_most_spin_Å": 2.51, "neighbours": "3 Si at 2.33 to 2.34 Å and 1 In at 2.51 Å", "spin_on_each_atom": {"HSE06": 0.03, "DD-PBE0": 0.031, "r²SCAN": 0.03, "PBEsol": 0.03, "PBEsol on the mesh": 0.03}, "spin_in_its_sphere_in_HSE06": {"s": 0.001, "p": 0.008, "d": 0.002}, "isotropic_a_MHz": {"PBEsol": -1.09, "PBEsol on the mesh": -4.7}, "axial_b_MHz": {"HSE06": -2.85, "DD-PBE0": -3.01, "r²SCAN": -3.01, "PBEsol": -2.99, "PBEsol on the mesh": -2.72}, "principal_values_in_HSE06_MHz": [-9.96, -1.71, -1.09], "axis_of_b_in_HSE06": "0.69 -0.69 0.25"}, {"nucleus": "²⁹Si", "count": 6, "place_Å": "-6.14 6.14 0.68", "from_the_nearest_atom_with_the_most_spin_Å": 7.55, "neighbours": "4 Si at 2.34 to 2.36 Å", "spin_on_each_atom": {"HSE06": 0.007, "DD-PBE0": 0.007, "r²SCAN": 0.008, "PBEsol": 0.009, "PBEsol on the mesh": 0.009}, "spin_in_its_sphere_in_HSE06": {"p": 0.003}, "isotropic_a_MHz": {"PBEsol": -3.63, "PBEsol on the mesh": -6.94}, "axial_b_MHz": {"HSE06": -0.92, "DD-PBE0": -1.04, "r²SCAN": -1.07, "PBEsol": -1.34, "PBEsol on the mesh": -0.79}, "principal_values_in_HSE06_MHz": [-5.72, -3.0, -2.94], "axis_of_b_in_HSE06": "0.68 -0.68 -0.30"}, {"nucleus": "²⁹Si", "count": 12, "place_Å": "-3.45 -2.09 0.69", "from_the_nearest_atom_with_the_most_spin_Å": 3.92, "neighbours": "4 Si at 2.33 to 2.36 Å", "spin_on_each_atom": {"HSE06": 0.0, "DD-PBE0": 0.001, "r²SCAN": 0.001, "PBEsol": 0.001, "PBEsol on the mesh": 0.001}, "isotropic_a_MHz": {"HSE06": 0.54, "DD-PBE0": 0.34, "r²SCAN": 0.22, "PBEsol": 0.29, "PBEsol on the mesh": 0.09}, "axial_b_MHz": {"HSE06": 0.13, "DD-PBE0": 0.14, "r²SCAN": 0.15, "PBEsol": 0.16, "PBEsol on the mesh": 0.15}, "principal_values_in_HSE06_MHz": [0.79, 0.43, 0.38], "axis_of_b_in_HSE06": "0.69 -0.64 0.34"}], "agreement_between_methods": {"about": "Each is against HSE06. The overlap is 1 − Σ|s − s′|/Σ(|s| + |s′|) over all atoms, and is 1 where their spins are the same. The counts and the mean are over the shells above that have a principal value of 5 MHz or more in HSE06, and the mean is of the changes' sizes, in the principal value whose axis lies nearest to that of HSE06's largest.", "DD-PBE0": {"overlap_of_the_atoms'_spins": 0.96, "shells_with_the_same_sign_of_a": "5 of 5", "same_strongest_shell": true, "mean_change_in_the_largest_principal_value_percent": 6}, "r²SCAN": {"overlap_of_the_atoms'_spins": 0.97, "shells_with_the_same_sign_of_a": "5 of 5", "same_strongest_shell": true, "mean_change_in_the_largest_principal_value_percent": 20}, "PBEsol": {"overlap_of_the_atoms'_spins": 0.87, "shells_with_the_same_sign_of_a": "5 of 5", "same_strongest_shell": true, "mean_change_in_the_largest_principal_value_percent": 21}}, "host_crystal": {"space_group": "Fd-3m", "primitive_cell_Å": ["0.0000 2.7221 -2.7221", "-2.7221 -2.7221 0.0000", "0.0000 2.7221 2.7221"], "supercell_matrix": [[-3, -6, -3], [-3, 0, 3], [-3, 0, -3]], "nearest_image_Å": 16.3}, "run_times": ["a rough start in PBEsol or PBEsol+U, an HSE06 relaxation, and the couplings in HSE06 and then in the three other methods, and in PBEsol on a mesh, in VASP (216 atoms): 4,134 s on 32 vCPUs (AMD EPYC)."]}